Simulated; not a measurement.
{"fragment": "Si2H6", "formula": "Si2H6", "covered_by": "O*, 12 in the cell, or 10.7 a nm²", "face": "Mo(110)", "about": "Part of a network of reactions for the thermal atomic layer deposition of Mo on itself. The slab was cut from the crystal at rev-vdW-DF2's lattice (a = 3.149 Å), and is 6.7 Å thick, with its lowest 50% of atoms held. In rev-vdW-DF2's tests of this slab with Cl, CO and an adatom, a finer k-mesh than the energies' moved an energy of adsorption by up to 0.03 eV (1.5%), a wider cell (where the site was the same) by 0.02 eV (0.8%), and more held layers by 0.02 eV (0.9%), where the percentages are of those energies' mean size. ", "method": "Plane-wave PAW DFT in our DFT code. rev-vdW-DF2 made the structures and vibrations, from starts that learned potentials proposed, and r²SCAN+rVV10, optB88-vdW and RPBE are single points on those structures. optB88-vdW is close kin to rev-vdW-DF2, so their agreement shows little. RPBE has no dispersion, so it binds large fragments too weakly, to the slab and to each other. A star marks what is adsorbed. Energies are electronic, with no zero-point energy unless they say so. PET-MAD ran with D3 dispersion. The slab is Mo64, with its lowest 32 atoms held, in a cell of 1.12 nm² by 25 Å, with a dipole correction. Its k-mesh is 2×2 shifted for structures and 3×3 for energies, which are extrapolated from a Gaussian smearing of 0.2 eV. Each energy had a search for lower electronic states. rev-vdW-DF2's also tested for a magnet, and the other methods have spin only where it found one. In a bond or a structure the slab's atoms are marked (s) and the layer's (l), and z is from the slab's highest atom under the layer alone. Atoms count as bonded within 1.22 times the sum of their covalent radii plus 0.1 Å, and hollows of different stacking aren't told apart. Wavenumbers are with the slab held still, so by the reduced mass the stretch of a bond to one of its atoms is too low, by up to about half where that atom is much the lighter. The layer is held still too, so the stretch of a heavy atom's bond to one of its light atoms can be several times too low. The layer's copies are spectators, and whatever the equation names is added to them. Every structure has that same count, which stay whole on the slab but are arranged anew, and its energy is taken against the layer alone, as its own search arranged it, which needn't be the lowest way. What is added can squeeze the spectators into the rest of a small cell, which can cost more than on a wide face at this coverage. Only a metal atom that is added, bare or in a complex, may bond to spectators, and not if one of its ligands is their like. Any other bond to one counts as another species, and so as another step. Whether such a layer would form, or last at a process's temperature, isn't tested here.", "the_layer_alone_in_rev-vdW-DF2": {"copies_by_their_bonds": {"O to 3 Mo": 11, "O to 4 Mo": 1}}, "known_errors": ["Against 9 binding energies of H, O and small molecules on Ru, Rh and Ir, derived from measurements, the mean absolute error was 0.33 eV (29% of the mean size) in rev-vdW-DF2, 0.49 (43%) in r²SCAN+rVV10, 0.33 (29%) in optB88-vdW and 0.29 (25%) in RPBE. In rev-vdW-DF2, all of them were too strong. RPBE's error is mostly that of NH₃ and two alkanes, which it binds too weakly or not at all. In rev-vdW-DF2, 7 differences between them of over 0.2 eV (0.61 on average) were 25% off, and 100% had the right sign. So rev-vdW-DF2 missed our pass mark (0.2 eV and 25%, with differences under 50% off and 85% right in sign). Trends between faces are barely tested. No measured case had a halogen, a precursor or a large ligand, or was on Mo or a compound.", "That check is of clean faces. Among spectators only two values were checked, water's binding among O on Ru and CO's barrier to burning among O on Rh (with 0.44 of a layer, against the measured 0.5), and the mean absolute error was 0.18 eV (20% of the mean size) in rev-vdW-DF2, 0.33 (37%) in r²SCAN+rVV10, 0.18 (21%) in optB88-vdW and 0.27 (30%) in RPBE. These are too few for a pass.", "A lower arrangement may exist. A fragment that is no step's reactant has seldom had such a start.", "Of 161 random states and tops on covered faces, a search twice as long from another seed found one lower by over 0.1 eV for 29 (18%), by 1.12 eV at most, and only a higher one for 25. It found one for 1 of the 2 that had none.", "In 14 random cases with no spin in the narrower cells, VASP's r²SCAN+rVV10 gave the saddles' heights over their two ends within 0.008 eV of this program's on average (1.0% of their mean size), and 0.04 eV at worst."], "search": "The learned potential PET-MAD relaxed 56 starts, and then 56 changes to the lowest. The starts brought the free molecule down onto the layer or into a hole in it, so a lower form may lie behind a barrier. Some were set aside, as it broke up (23 starts). Another learned potential relaxed the lowest again. DFT relaxed 7 of the proposed structures. The given state is from one that was taken from the path of a step.", "reaction": "Si2H6(g) → Si2H6*", "entrance": "PET-MAD pressed the molecule through the layer onto the slab and lifted it off in several ways, and DFT relaxed only the highest point of the lowest one or two, with the height of its centre held and springs that keep its bonds from stretching far, which can raise it. A point whose layer then moved by over 0.8 Å is passed over, so the easiest way in may be lower. It lay 2.6 Å from the slab, and at -0.42 eV against the free molecule in rev-vdW-DF2. So no clear barrier over the gas was seen, but the potential may hide one further in. The layer moved by up to 0.4 Å in that relaxation, so a point further in may lie higher.", "in_rev-vdW-DF2": {"bonded": "Si to 3 Mo; H to 1 Mo (×2); Si to 2 Mo", "bonds_to_the_slab_Å": {"Si1–Mo(s)": [2.6, 2.85, 3.07], "H4–Mo(s)": [1.95], "Si5–Mo(s)": [2.57, 2.65], "H7–Mo(s)": [1.88]}, "own_bonds_Å": {"Si1–H2": 1.5, "Si1–H3": 1.49, "Si1–H4": 1.57, "Si1–Si5": 2.79, "Si5–H6": 1.49, "Si5–H7": 1.66, "Si5–H8": 1.5}, "bader_charge_e": -0.22, "bader_charges_e": {"Si1": 1.7, "H2": -0.59, "H3": -0.6, "H4": -0.57, "Si5": 1.62, "H6": -0.61, "H7": -0.55, "H8": -0.62}, "work_function_eV": {"the_layer_alone": 5.94, "with_it": 5.74}, "wavenumbers_cm-1": "101 153 168 225 246 284 364 413 474 490 569 631 705 800 893 915 1118 1270 1385 1780 2117 2130 2146 2166", "to_the_nearest_spectators_Å": ["H4–O(l) 2.28", "H7–O(l) 2.55", "Si1–O(l) 2.78"], "structure_Å": "Si1 0.00 0.00 2.22; H2 -1.03 -0.30 3.27; H3 1.24 0.49 2.89; H4 0.41 -1.47 1.85; Si5 -1.40 2.41 2.11; H6 -2.49 1.93 3.00; H7 -2.06 3.85 1.62; H8 -0.28 2.93 2.96; Mo(s) 0.01 -1.73 -0.04; Mo(s) -1.04 0.85 0.00; Mo(s) 1.66 1.06 -0.13; Mo(s) -1.91 3.41 -0.20; O(l) 1.64 -3.08 0.80; O(l) -4.32 4.93 1.12; O(l) -2.53 -0.14 1.07"}, "notes": ["On the clean face it relaxed to SiH3SiH2* + H*."], "doubts": ["Some of these results are doubtful; see the notes after them."], "notes_on_the_results": {"doubts": ["In rev-vdW-DF2 1 of 7 starts of Si2H6* didn't stay as they were. The lowest of those became SiH3SiH2* + H*, 0.39 eV below the given state, which may be short-lived.", "On PET-MAD 23 of 56 starts of Si2H6* broke up, so it may split where it reaches the slab, as most of those starts put it in a ready hole in the layer. Its state is only the lowest that stayed whole."]}, "run_times": ["a search for a fragment's layers with the learned potential PET-MAD (89 atoms): 1,288 s on 16 vCPUs (AMD EPYC).", "anneals by molecular dynamics, and relaxations with a learned potential, and not DFT (76 atoms): 125 s on one shared H100.", "relaxations with a learned potential, and not DFT, 2 runs (76 to 84 atoms): 2 s each on one shared H100.", "rev-vdW-DF2 relaxation of a slab in our DFT code, 12 runs (76 to 84 atoms): 40 to 333 s each on 16 vCPUs (AMD EPYC, Intel Xeon).", "rev-vdW-DF2 single point on a slab in our DFT code, with a search for lower electronic states, 7 runs (76 to 84 atoms): 20 to 1,740 s each on 16 vCPUs (AMD EPYC, Intel Xeon).", "a search for a fragment's poses with the learned potential PET-MAD (72 atoms): 119 s on 16 vCPUs (AMD EPYC).", "a search for a fragment's poses among spectators with the learned potential PET-MAD (84 atoms): 536 s on 16 vCPUs (Intel Xeon).", "r²SCAN+rVV10 single point on a slab in our DFT code, with a search for lower electronic states, 4 runs (76 to 84 atoms): 150 to 312 s each on 16 vCPUs (AMD EPYC, Intel Xeon).", "optB88-vdW single point on a slab in our DFT code, with a search for lower electronic states, 4 runs (76 to 84 atoms): 59 to 78 s each on 16 vCPUs (AMD EPYC, Intel Xeon).", "RPBE single point on a slab in our DFT code, with a search for lower electronic states, 4 runs (76 to 84 atoms): 35 to 104 s each on 16 vCPUs (AMD EPYC, Intel Xeon).", "rev-vdW-DF2 force constants of an adsorbate by finite differences in our DFT code, 2 runs (84 atoms): 468 to 1,002 s each on 16 vCPUs (Intel Xeon).", "rev-vdW-DF2 relaxation with a molecule's height held in our DFT code, with the learned potential PET-MAD choosing the steps, 2 runs (84 atoms): 241 to 525 s each on 16 vCPUs (Intel Xeon)."]}